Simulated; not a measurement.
{"formula": "CsMoF7", "space_group": "Pa-3", "property": "orbital make-up of the electronic states", "method": {"name": "r²SCAN, with Löwdin's projections of the states", "program": "our DFT code", "known_error": "In our tests on 61 crystals, our DFT code and VASP agreed within 0.05 eV on a centre and 1 point on a share nine times in ten, but another choice of orbitals often changes a share by 10 to 60% of itself, and typically moves a centre by 0.1 eV, or by 0.3 for an early metal's d and 0.7 for a metal's p."}, "notes": ["Our DFT code projects the states on free atoms' orbitals, made orthogonal by Löwdin's method, and our own script averages over energy, so counts and shares are approximate.", "A shell's centre is the mean energy of the middle 80% of its filled states, over all its element's atoms, and its marks are the means around their 10% and 90% points. Its count includes its share of the bonds, so a formally empty shell has one too.", "What a shell has below the lowest energy that is counted, as in the 2s bands of N, O and F, is left out, so its count can be short.", "Energies are from the valence-band top, and states are counted down to −12 eV, or −17 for Cs 5p. A shell may have gaps between its marks, so its centre is a mean and needn't be a level. Weight in a distant band can pull a mark far out, and the centre too.", "The shares of the highest filled and the lowest empty state are means over any states that are degenerate with them. Those within 0.3 eV can differ, since a flatter band nearby can outweigh that state.", "The rest of the states lies in shells that aren't named, such as most elements' outer s, or in no orbital, as between the atoms. Most metals' empty p shells aren't projected on, so their neighbours' counts and shares take in part of that weight.", "The empty d shell of Cs isn't projected on, so the other atoms' shares take in part of that weight.", "These states are calculated without spin–orbit coupling, which would split Cs 5p.", "The remaining notes are on the crystal's structure and ground state.", "The gap of a halide in r²SCAN is typically 25 to 35% too narrow, by our tests."], "values": {"filled_shells": {"Cs 5p": {"electrons_per_atom": 6.0, "centre_eV": -3.31, "lower_mark_eV": -4.2, "upper_mark_eV": -1.9}, "Mo 4d": {"electrons_per_atom": 2.9, "centre_eV": -4.21, "lower_mark_eV": -4.5, "upper_mark_eV": -3.5}, "F 2p": {"electrons_per_atom": 5.5, "centre_eV": -1.69, "lower_mark_eV": -4.2, "upper_mark_eV": -0.1}}, "shares_within_0.3_eV_of_the_valence_band_top_percent": {"F 2p": 99, "the rest": 1}, "shares_within_0.3_eV_of_the_conduction_band_bottom_percent": {"Mo 4d": 63, "F 2p": 32, "the rest": 5}, "shares_of_the_highest_filled_state_percent": {"F 2p": 99, "the rest": 1}, "shares_of_the_lowest_empty_state_percent": {"Mo 4d": 64, "F 2p": 31, "the rest": 6}}, "structure": {"cell": {"a": 10.608}, "sites": [["Cs", "4a", 0, 0, 0], ["Cs", "4b", 0.5, 0.5, 0.5], ["Mo", "8c", 0.2227, 0.2227, 0.2227], ["F", "8c", 0.3246, 0.3246, 0.3246], ["F", "24d", 0.068, 0.1363, 0.2544], ["F", "24d", 0.1157, 0.1445, 0.7672]], "relaxed_in": "r²SCAN", "starting_structure": "a calculated one from the Materials Project"}, "ground_state": {"method": "r²SCAN", "program": "our DFT code", "energy_above_hull_meV_per_atom": 0, "magnetic_order": "none"}, "notes_on_the_results": {"notes": ["The highest energy at which Cs 5p holds most of the states is −3.06 eV, with no empty range between that and the next filled states."]}, "run_times": {"this_property": ["Our DFT code, r²SCAN single point with density of states (72 atoms, 3×3×3 k-mesh, 6×6×6 k-mesh for the density of states): 4.0 min on 16 vCPUs (Intel Xeon)."]}}